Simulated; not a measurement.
{"formula": "ScMn6Ga6", "space_group": "Imm2", "property": "electric field gradients and quadrupole couplings", "method": {"name": "r²SCAN", "program": "dft", "known_error": "In our tests on 74 crystals, none a known magnet or with a U, 83 quadrupole couplings lay typically 10% from the measured ones, but small ones can be far off, and in four salts with nearly degenerate d orbitals Fe's Mössbauer splittings were mostly 1.6 to 3 times too large."}, "notes": ["The gradients are for atoms at rest. Vzz is the tensor's principal value of largest size. A coupling is the size of eQVzz/h, for the isotope's tabulated quadrupole moment Q (Stone, IAEA, INDC(NDS)-0833, 2021). A site's number counts its element's sites in the structure's order.", "The gradients are those of the magnetic state, whose order, uneven filling of the orbitals or slight distortion can give a site a gradient or an asymmetry that the structure's symmetry forbids. Where it makes a site's atoms differ, the largest is given. An NQR line leaves out the hyperfine field of that order, which would split it.", "The remaining notes are on the crystal's structure and ground state.", "r²SCAN can give a metal moments that are too large, or that the real one lacks, and can choose the wrong order.", "r²SCAN's large moments on Mn made several metals' volumes over 5% too large in our tests."], "caution": "Some of these results are doubtful; see the notes after them.", "structure": {"cell": {"a": 8.498, "b": 8.988, "c": 5.18}, "sites": [["Sc", "2a", 0, 0, 0], ["Mn", "4c", 0.2466, 0, 0.4975], ["Mn", "8e", 0.2456, 0.2538, 0.7655], ["Ga", "4c", 0.3379, 0, 0.9822], ["Ga", "4d", 0, 0.1659, 0.5087], ["Ga", "4d", 0, 0.3434, 0.0385]], "relaxed_in": "r²SCAN", "starting_structure": "a calculated one from the Alexandria database"}, "values": {"sites": {"Sc": {"Vzz_1e21_V_per_m2": 1.3, "asymmetry": 0.43, "isotope": "45Sc", "quadrupole_coupling_size_MHz": 6.94, "highest_NQR_line_MHz": 1.46}, "Mn1": {"Vzz_1e21_V_per_m2": -5.35, "asymmetry": 0.61, "isotope": "55Mn", "quadrupole_coupling_size_MHz": 42.7, "highest_NQR_line_MHz": 12.0}, "Mn2": {"Vzz_1e21_V_per_m2": -5.95, "asymmetry": 0.54, "isotope": "55Mn", "quadrupole_coupling_size_MHz": 47.4, "highest_NQR_line_MHz": 13.5}, "Ga1": {"Vzz_1e21_V_per_m2": 1.98, "asymmetry": 0.03, "Vzz_axis": "along a (along its bonds to Ga and Sc)", "isotope": "69Ga", "quadrupole_coupling_size_MHz": 8.19, "highest_NQR_line_MHz": 4.09}, "Ga2": {"Vzz_1e21_V_per_m2": -9.65, "asymmetry": 0.68, "Vzz_axis": "along a", "isotope": "69Ga", "quadrupole_coupling_size_MHz": 39.9, "highest_NQR_line_MHz": 21.4}, "Ga3": {"Vzz_1e21_V_per_m2": -11.3, "asymmetry": 0.66, "Vzz_axis": "along a", "isotope": "69Ga", "quadrupole_coupling_size_MHz": 46.8, "highest_NQR_line_MHz": 25.1}}}, "ground_state": {"method": "r²SCAN", "program": "dft", "energy_above_hull_meV_per_atom": 27, "magnetic_order": "antiferromagnetic"}, "notes_on_the_results": {"notes": ["By Löwdin's projections, Ga1's p orbital along the axis of Vzz holds 0.79 electrons, and the two across it 0.84 each on average; Ga2's p orbital along the axis of Vzz holds 1.04 electrons, and the two across it 0.80 each on average; Ga3's p orbital along the axis of Vzz holds 1.02 electrons, and the two across it 0.72 each on average. These counts move charge from anions to cations, so they compare only between sites with like neighbours, and to about 0.03 electron. In our tests such counts followed large changes of a gradient, but not always those of about 10%.", "At Sc, Mn1 and Mn2, a coarser mesh of k-points may change the gradient by up to a quarter, or by 0.04 × 10²¹ V/m² where it is small.", "The remaining notes are on the crystal's structure and ground state.", "The crystal's relaxation began in space group Immm with 13 atoms in the primitive cell, and didn't keep that symmetry."]}, "run_times": {"this_property": ["r²SCAN single point with electric field gradients, 2 runs (26 atoms, spin-polarised): 2.4 min (144 k-points) and 3.4 min (240 k-points) on 16 vCPUs (AMD EPYC).", "r²SCAN single point (26 atoms, 224 k-points, spin-polarised): 3.7 min on 16 vCPUs (AMD EPYC).", "Together these used 2.5 vCPU-hours."]}}